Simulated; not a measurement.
{"formula": "SrCaAgGe", "space_group": "F-43m", "property": "plasma frequency and Fermi velocity", "method": {"name": "r²SCAN", "program": "The DFT code and BoltzTraP2 26.3.1", "known_error": "In our tests on 28 metals, its plasma frequencies missed the measured ones by 13% in the median and were mostly too high, most of all in the magnets Fe and FeSn, at 1.7 and 2.6 times the measured."}, "notes": ["BoltzTraP2 interpolated the bands from 165 irreducible k-points. The sums over the Fermi surface are at 300 K, without spin–orbit coupling. The plasma frequency is Drude's, unscreened. All electrons are taken to have one mean free path λ, which isn't calculated. Correlations that make electrons heavier are left out."], "structure": {"cell": {"a": 7.491}, "sites": [["Sr", "4a", 0, 0, 0], ["Ca", "4b", 0.5, 0.5, 0.5], ["Ag", "4c", 0.25, 0.25, 0.25], ["Ge", "4d", 0.75, 0.75, 0.75]], "relaxed_in": "r²SCAN", "starting_structure": "a calculated one from the Alexandria database"}, "values": {"plasma_frequency_eV": 3.89, "rms_fermi_velocity_1e5_m_per_s": 4.84, "resistivity_times_mean_free_path_1e-16_ohm_m2": 19.6}, "ground_state": {"method": "r²SCAN", "program": "dft", "energy_above_hull_meV_per_atom": 102, "magnetic_order": "none"}, "notes_on_the_results": {"notes": ["On their own k-mesh, these sums have 0.65 states per eV and atom at the Fermi level."]}, "run_times": {"this_property": ["r²SCAN single point with band energies, 5 runs (4 atoms, 432 k-points): from 7 s (bands at 35 k-points) to 24 s (bands at 320 k-points) on 4 vCPUs (AMD EPYC), summing to 77 s.", "BoltzTraP2, band interpolation and Boltzmann transport, 3 runs (4 atoms): from 5 s (2 bands, 73 irreducible k-points) to 8 s (3 bands, 165 irreducible k-points) on 4 vCPUs (AMD EPYC), summing to 20 s.", "Together these used 6.5 vCPU-minutes."]}}